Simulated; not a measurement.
{"formula": "C10H12N2O5", "space_group": "P2_1", "property": "band gap", "method": {"name": "HSE06, without phonons or spin–orbit coupling, but for the values that name the coupling", "program": "dft", "known_error": "In our tests on crystals of molecules or rare-gas atoms, HSE06's gap was 2 to 4.6 eV narrower than our G₀W₀'s and 3.8 narrower than one measured band gap, though 0.3 above one edge of absorption."}, "notes": ["HSE06's band edges were sought on its k-mesh, at points where the ground state's bands lie at or near their edges, and where its own levels pointed to a narrower gap. So a place that symmetry doesn't fix is usually taken from those bands, and is only rough.", "Coordinates of k are in the reciprocal axes of the conventional cell."], "values": {"band_gap_eV": 4.65, "gap_type": "indirect", "valence_top_at": "Γ", "conduction_bottom_at": "zone-boundary point k = (0.5, 0.5, −0.5)", "least_direct_gap_eV": 4.7, "least_direct_gap_at": "near k = (0, 0.46, 0.46)", "band_gap_with_spin_orbit_eV": 4.65}, "structure": {"cell": {"a": 7.755, "b": 5.037, "c": 12.284, "beta": 103.57}, "sites": [["C", "2a", 0.0075, 0.0109, 0.2961], ["C", "2a", 0.0071, 0.32, 0.87], ["C", "2a", 0.1676, 0.7151, 0.2039], ["C", "2a", 0.1654, 0.1443, 0.8685], ["C", "2a", 0.1857, 0.8713, 0.3132], ["C", "2a", 0.1836, 0.3714, 0.5796], ["C", "2a", 0.2064, 0.1401, 0.7545], ["C", "2a", 0.3255, 0.9662, 0.7301], ["C", "2a", 0.3323, 0.2485, 0.9511], ["C", "2a", 0.3926, 1, 0.6318], ["H", "2a", -0.0072, 0.6912, 0.6552], ["H", "2a", -0.0027, 0.3586, 0.9558], ["H", "2a", 0.1609, 0.5008, 0.2162], ["H", "2a", 0.14, 0.941, 0.8914], ["H", "2a", 0.217, 0.7481, 0.3879], ["H", "2a", 0.2887, 1.0218, 0.318], ["H", "2a", 0.3142, 0.0904, 0.0954], ["H", "2a", 0.3358, 0.6014, 0.1202], ["H", "2a", 0.3734, 0.2596, 0.4984], ["H", "2a", 0.3616, 0.4476, 0.9248], ["H", "2a", 0.384, 0.8133, 0.789], ["H", "2a", 0.4437, 0.1196, 0.9471], ["O", "2a", 0.0376, 0.5694, 0.8198], ["O", "2a", 0.1148, 0.5391, 0.5117], ["O", "2a", 0.3145, 0.7684, 0.1552], ["O", "2a", 0.3115, 0.2688, 0.0623], ["O", "2a", 0.4885, 0.3633, 0.3914], ["N", "2a", 0.1339, 0.3362, 0.6803], ["N", "2a", 0.3183, 0.2094, 0.564]], "relaxed_in": "r²SCAN+rVV10", "starting_structure": "a measured one from the Crystallography Open Database"}, "ground_state": {"method": "r²SCAN+rVV10", "program": "dft", "energy_above_hull_meV_per_atom": 202, "band_gap_eV": 3.76, "magnetic_order": "none"}, "notes_on_the_results": {"notes": ["Spin–orbit coupling doesn't change the gap in r²SCAN on this structure, and so is taken not to change HSE06's."]}, "run_times": {"this_property": ["HSE06 single point with band energies (58 atoms, 12 k-points, bands at 7 k-points): 31 s on 16 vCPUs (AMD EPYC).", "r²SCAN single point, 2 runs (58 atoms): 8 s (18 k-points) and 20 s (96 k-points) on 16 vCPUs (AMD EPYC).", "r²SCAN single point with band energies, 3 runs (58 atoms, 18 k-points): from 13 s (bands at 23 k-points) to 25 s (bands at 77 k-points) on 16 vCPUs (AMD EPYC), summing to 55 s.", "r²SCAN+SOC single point with band energies (58 atoms, 18 k-points, with a search for the band edges over many further k-points): 2.0 min on 16 vCPUs (AMD EPYC).", "Together these used 62 vCPU-minutes.", "Of these, the runs added for a study of the band edges with spin–orbit coupling (methods run: r²SCAN, r²SCAN+SOC) used 54 vCPU-minutes.", "A calculation may also rest on runs that weren't added for it."]}}